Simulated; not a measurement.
{"formula": "EuRh2P2", "space_group": "I4/mmm", "property": "optical response and colour of a metal", "method": {"name": "r²SCAN", "program": "dft", "known_error": "In our tests on 21 metals, its reflectance near 633 nm missed the measured one by 4 percentage points in the median, but by 19 to 28 in copper, TiN and AuAl₂, and in an earlier test by 38 in VN."}, "notes": ["The spectrum is that of independent particles, without local fields or spin–orbit coupling. The free electrons' damping isn't calculated, but taken as 0.1 eV. The transitions between bands are smeared by 0.1 eV, and their lifetimes, which would smooth peaks and dips, are left out.", "A reflectance is a flat surface's at normal incidence, and the colour is that of its mirror reflection in daylight. They and ε are means over polarisations. The film is free-standing and has that mean ε, and the sunlight is AM1.5G. The sphere is far smaller than the wavelength, and a value for a range is a mean over photon energy.", "These are the figures of the magnetic order that is given, and can change much with that order. The plasma energy and colour can be far off if the moments are false. r²SCAN misplaces the f levels of Eu, so the transitions from or to them are unreliable.", "The lowest plasmon is taken as the first energy at which ε₁ rises through zero with an ε₂ under 2, or under 5 if that zero is sharp. The strongest peak of energy loss can lie far higher. Over 8 eV ε₁ often grazes zero, so the plasmon can be many eV wide, and another zero could have counted. Its energy hasn't been tested against measurement.", "The remaining notes are on the crystal's structure and ground state.", "A real form can lie above another if it is made at high pressure or temperature. DFT can also misrank two forms, as r²SCAN puts rutile above anatase, and hcp Co above bcc.", "r²SCAN can make the volume of a compound of divalent Eu 5% too small.", "r²SCAN puts europium's filled 4f states too high, which often closes a gap.", "r²SCAN can choose the wrong magnetic order in a metal."], "values": {"unscreened_plasma_energy_of_free_electrons_eV": 2.84, "least_unscreened_plasma_energy_over_polarisations_eV": 2.34, "polarisation_of_plasmon_and_onset": "along c", "lowest_plasmon_eV": 16.92, "interband_onset_eV": null, "reflectance_percent": {"450 nm": 47, "550 nm": 49, "633 nm": 52, "650 nm": 52}, "permittivity_at_633_nm": {"ε1": -0.61, "ε2": 16}, "interband_ε2": {"0.5 eV": 58, "0.75 eV": 48, "1 eV": 37, "1.25 eV": 26, "1.5 eV": 21, "2 eV": 16, "3 eV": 12, "5 eV": 7.4}, "plasmonic_quality_−ε1/ε2_at_633_nm": 0.04, "colour_CIELAB": {"L*": 75, "a*": 2, "b*": 3, "C*": 3}, "sunlight_absorbed_by_an_opaque_piece_percent": 45, "daylight_through_a_10_nm_film_percent": 31, "width_of_hyperbolic_range_eV": 0.0, "absorption_of_a_small_sphere_in_water_um2_per_um3": {"400 to 700 nm": 17, "700 to 1350 nm": 5.6}, "mean_interband_ε2_from_800_to_2500_nm": 37}, "structure": {"cell": {"a": 4.014, "c": 9.911}, "sites": [["Eu", "2a", 0, 0, 0], ["Rh", "4d", 0, 0.5, 0.25], ["P", "4e", 0, 0, 0.3846]], "relaxed_in": "r²SCAN", "starting_structure": "a calculated one from the Materials Project"}, "ground_state": {"method": "r²SCAN", "program": "dft", "energy_above_hull_meV_per_atom": 70, "magnetic_order": "antiferromagnetic"}, "notes_on_the_results": {"notes": ["The free electrons' plasma energy is 2.84 eV (2.3 across c and 3.6 along c). The plasmon is given for light polarised along c, where the crystal conducts best. That polarisation's ε₁ first rises through zero at 3.50 eV, but with an ε₂ of 5.0 that is too damped to count as a plasmon. The lowest zero that is sharp, or has little loss, is the plasmon at 16.92 eV.", "For light polarised along c, the ε₂ of the transitions between bands is already over 1 at 0.3 eV, the lowest energy that is looked at, so no onset is given. A clear window, in which it stays under 1 just above the plasmon, is looked for only where the plasmon lies under 5 eV.", "At 633 nm, by axis, ε is 3.1 + 15i across c and −8.0 + 18i along c. Depending on the polarisation, it reflects 46% across c and 62% along c, a contrast of 16 points.", "The absorption of a small sphere of it in water has no strong, clear peak between 0.5 and 5 eV, but rises to 48 μm² per μm³ by 5 eV. The sphere's plasmon needs ε₁ near −3.5 and a small ε₂.", "From 1.00 eV to 3.37 eV, ε₁ is negative for one polarisation and positive for another, and that is the widest of several such stretches. But to count as hyperbolic it has to be larger in size than ε₂ in both, and no such range is 0.05 eV wide. Within that stretch it comes nearest at 2.48 eV, where ε is 5.6 + 13i across c and −5.3 + 11i along c.", "The remaining notes are on the crystal's structure and ground state.", "The crystal lies 70 meV per atom above another structure of this formula, one built by analogy with a form of EuIr₂P₂, in space group P3_221."]}, "run_times": {"this_property": ["r²SCAN single point with independent-particle optics (10 atoms, 576 k-points, 93 empty bands, spin-polarised): 19 min on 16 vCPUs (AMD EPYC)."]}}